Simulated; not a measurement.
{"formula": "LiGdCu2P2", "space_group": "P-3m1", "property": "Mössbauer parameters", "of": {"nucleus": "155Gd"}, "method": {"name": "r²SCAN", "program": "dft", "known_error": "In our tests its isomer shifts missed 17 measured ones by 0.02 mm/s on average, of a range of 0.7."}, "notes": ["The parameters are for atoms at rest. Velocities are for the γ ray of 86.5 keV. The coupling is eQVzz, for the ground level's tabulated quadrupole moment Q of +1270 mb (Stone, IAEA, INDC(NDS)-0833, 2021).", "The isomer shift is against a source in SmPd₃, from the density at the nucleus by a straight line that is fitted to the measured shifts of 17 sites. Thirteen of those sites are in closely related silicides, and none is in an oxide. In our tests on three metals, Vzz was 0.4 to 1.6 times the measured one.", "Spin–orbit coupling is left out, which can move the gradients at and beside Gd. In our tests it moved some heavy elements' by next to nothing, and Bi's in Bi₂Se₃ by over half.", "The gradients are those of the magnetic state, whose order, uneven filling of the orbitals or slight distortion can give a site a gradient or an asymmetry that the structure's symmetry forbids.", "The remaining notes are on the crystal's structure and ground state.", "r²SCAN can choose the wrong magnetic order in a metal."], "caution": "The crystal's structure or ground state is in some doubt; see the notes after the results.", "structure": {"cell": {"a": 3.977, "c": 6.626}, "sites": [["Li", "1a", 0, 0, 0], ["Gd", "1b", 0, 0, 0.5], ["Cu", "2d", "1/3", "2/3", 0.1649], ["P", "2d", "1/3", "2/3", 0.7656]], "relaxed_in": "r²SCAN", "starting_structure": "a calculated one, made by putting other elements into a structure from the Materials Project or the Crystallography Open Database and relaxing it with the learned potential PET-OMat"}, "values": {"sites": {"Gd": {"isomer_shift_mm_per_s": 0.61, "quadrupole_coupling_mm_per_s": 0.17, "Vzz_1e21_V_per_m2": 0.39, "asymmetry": 0, "Vzz_axis": "along c"}}}, "ground_state": {"method": "r²SCAN", "program": "dft", "energy_above_hull_meV_per_atom": 0, "magnetic_order": "ferromagnetic", "kind_of_order_is_decided_in_this_method": false}, "notes_on_the_results": {"notes": ["No hyperfine field is given, since in our tests at Eu and Gd its contact part was 3 to 8 times the whole measured field.", "The remaining notes are on the crystal's structure and ground state.", "The magnetic order is undecided, since the lowest states are too close to rank with confidence."]}, "run_times": {"this_property": ["r²SCAN single point with electric field gradients, 2 runs (6 atoms, spin-polarised): 61 s (2,560 k-points) and 71 s (5,616 k-points) on 16 vCPUs (Intel Xeon)."]}}